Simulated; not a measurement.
{"formula": "Ce2NiF10·8H2O", "space_group": "P2_1/c", "property": "band gap", "method": {"name": "HSE06, without phonons or spin–orbit coupling", "program": "dft", "known_error": "In our tests on 44 magnetic insulators of 3d metals, HSE06 missed the measured gap, mostly an edge of absorption, by 0.7 eV on average, and was usually too wide."}, "notes": ["The least direct gap is taken within one spin.", "Coordinates of k are in the reciprocal axes of the conventional cell.", "The remaining notes are on the crystal's structure and ground state.", "r²SCAN+U+rVV10 can choose the wrong magnetic order, or give one to a crystal that really has none."], "caution": "The crystal's structure or ground state is in some doubt; see the notes after the results.", "values": {"band_gap_eV": 2.15, "gap_type": "between opposite spins", "valence_top_at": "zone-boundary point k = (0, 0.5, 0.5)", "conduction_bottom_at": "Γ", "least_direct_gap_eV": 2.2, "least_direct_gap_at": "zone-boundary point k = (0, 0.5, 0)", "sizes_of_the_largest_moments_within_atomic_spheres_μB": {"Ni": 1.75}}, "structure": {"cell": {"a": 10.814, "b": 6.94, "c": 8.74, "beta": 94.61}, "sites": [["Ce", "4e", 0.4529, 0.1542, 0.8231], ["Ni", "2a", 0, 0, 0], ["O", "4e", 0.0279, 0.2233, 0.4303], ["O", "4e", 0.1016, 0.6191, 0.3327], ["O", "4e", 0.1628, 0.014, 0.1365], ["O", "4e", 0.2127, 0.5691, 0.9624], ["H", "4e", 0.0188, 0.6791, 0.1643], ["H", "4e", 0.0991, 0.1378, 0.4506], ["H", "4e", 0.1447, 0.7358, 0.3774], ["H", "4e", 0.1651, 0.5237, 0.3109], ["H", "4e", 0.1838, 0.1361, 0.1881], ["H", "4e", 0.2383, 0.5211, 0.5892], ["H", "4e", 0.2593, 0.5948, 0.0602], ["H", "4e", 0.2778, 0.5379, 0.8954], ["F", "4e", 0.2509, 0.1669, 0.7824], ["F", "4e", 0.3839, 0.6442, 0.2069], ["F", "4e", 0.3847, 0.5644, 0.4982], ["F", "4e", 0.3974, 0.0278, 0.2866], ["F", "4e", 0.4298, 0.2033, 0.5619]], "relaxed_in": "r²SCAN+U+rVV10 (U = 2.4 eV on Ni)", "starting_structure": "a measured one from the Crystallography Open Database"}, "ground_state": {"method": "r²SCAN+U+rVV10", "program": "dft", "energy_above_hull_meV_per_atom": 0, "band_gap_eV": 0.9, "magnetic_order": "ferromagnetic", "kind_of_order_is_decided_in_this_method": false}, "notes_on_the_results": {"notes": ["The valence top is in the minority spin, and the conduction bottom in the other.", "The remaining notes are on the crystal's structure and ground state.", "The magnetic order is undecided, since the lowest states are too close to rank with confidence."]}, "run_times": {"this_property": ["HSE06 single point with band energies (74 atoms, 12 k-points, bands at 6 k-points, spin-polarised): 12 min on 32 vCPUs (AMD EPYC)."]}}